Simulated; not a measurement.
{"formula": "BaInGa", "space_group": "P-6m2", "property": "orbital make-up of the electronic states", "method": {"name": "r²SCAN, with Löwdin's projections of the states", "program": "our DFT code", "known_error": "In our tests on 61 crystals, our DFT code and VASP agreed within 0.05 eV on a centre and 1 point on a share nine times in ten, but another choice of orbitals often changes a share by 10 to 60% of itself, and typically moves a centre by 0.1 eV, or by 0.3 for an early metal's d and 0.7 for a metal's p."}, "notes": ["Our DFT code projects the states on free atoms' orbitals, made orthogonal by Löwdin's method, and our own script averages over energy, so counts and shares are approximate.", "A shell's centre is the mean energy of the middle 80% of its filled states, over all its element's atoms, and its marks are the means around their 10% and 90% points. Its count includes its share of the bonds, so a formally empty shell has one too.", "Energies are from the Fermi level, and states are counted down to −17 eV. A shell may have gaps between its marks, so its centre is a mean and needn't be a level. Weight in a distant band can pull a mark far out, and the centre too.", "Densities of states are of both spins, and are converged to about 5%, except beside narrow peaks and in dips. Those at the Fermi level are averaged over about 0.1 eV, so beside a steep edge they take in its tail.", "The rest of the states lies in shells that aren't named, such as most elements' outer s, or in no orbital, as between the atoms. Most metals' empty p shells aren't projected on, so their neighbours' counts and shares take in part of that weight.", "The empty d shell of Ba is projected on for the shares, and not for the counts.", "The d shell of Ba is wide enough to take in part of the neighbours' states, so its weight at the Fermi level can be too high.", "These states are calculated without spin–orbit coupling, which would split Ba 5p and In 5p."], "caution": "The crystal's structure or ground state is in some doubt; see the notes after the results.", "values": {"filled_shells": {"Ba 5p": {"electrons_per_atom": 6.0, "centre_eV": -13.82, "lower_mark_eV": -14.0, "upper_mark_eV": -13.7}, "In 5s": {"electrons_per_atom": 1.2, "centre_eV": -5.6, "lower_mark_eV": -7.7, "upper_mark_eV": -2.6}, "In 5p": {"electrons_per_atom": 2.5, "centre_eV": -1.97, "lower_mark_eV": -7.2, "upper_mark_eV": -0.3}, "Ga 4s": {"electrons_per_atom": 1.2, "centre_eV": -6.13, "lower_mark_eV": -7.7, "upper_mark_eV": -2.8}, "Ga 4p": {"electrons_per_atom": 2.6, "centre_eV": -1.81, "lower_mark_eV": -6.3, "upper_mark_eV": -0.3}}, "states_at_the_fermi_level_per_eV_per_atom": 0.52, "mean_states_per_eV_per_atom_in_ranges_from_the_fermi_level": {"−1.5 to 0 eV": 0.72, "−0.3 to 0 eV": 0.56, "0 to 0.3 eV": 0.46, "0 to 1.5 eV": 0.41}, "shares_at_the_fermi_level_percent": {"Ga 4p": 34, "Ba 5d": 33, "In 5p": 29, "the rest": 3}, "states_at_the_fermi_level_per_eV_per_atom_of_its_element": {"Ba 5d": 0.53, "In 5s": 0.006, "In 5p": 0.45, "Ga 4s": 0.006, "Ga 4p": 0.54}}, "structure": {"cell": {"a": 4.661, "c": 5.209}, "sites": [["Ba", "1a", 0, 0, 0], ["In", "1d", "1/3", "2/3", 0.5], ["Ga", "1f", "2/3", "1/3", 0.5]], "relaxed_in": "r²SCAN", "starting_structure": "a calculated one from the Alexandria database"}, "ground_state": {"method": "r²SCAN", "program": "our DFT code", "energy_above_hull_meV_per_atom": 47, "magnetic_order": "none"}, "notes_on_the_results": {"notes": ["Within 1.5 eV of the Fermi level the density of states, per eV and atom and averaged over about 0.1 eV, is highest (1.28) at −0.55 eV. It stays above half of that from −0.93 to −0.28 eV. Within 1.5 eV of the Fermi level it is lowest (0.27) at the upper end of that range.", "The remaining notes are on the crystal's structure and ground state.", "Another structure of this formula, one from the Materials Project in space group C2/m, lies 13 meV per atom below the crystal."]}, "run_times": {"this_property": ["Our DFT code, r²SCAN single point with density of states, 2 runs (3 atoms, 567 k-points, 3,328-point k-mesh for the density of states): 39 to 41 s each on 4 vCPUs (Intel Xeon).", "Of these, the runs added for the analysis of the shells (methods run: r²SCAN) used 2.6 vCPU-minutes.", "Of these, the runs added for the analysis of the Fermi level (methods run: r²SCAN) used 2.7 vCPU-minutes.", "A calculation may also rest on runs that weren't added for it."]}}